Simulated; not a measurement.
{"step": "CH3OH* → CH2OH* + H*", "covered_by": "CH2CHCH2*, 3 in the cell, or 2.7 a nm²", "face": "Mo(321)", "about": "Part of a network of reactions for the thermal atomic layer deposition of Mo on itself. The slab was cut from the crystal at rev-vdW-DF2's lattice (a = 3.149 Å), and is 8.2 Å thick, with its lowest 45% of atoms held. It has narrow (110) terraces, between close-packed steps. In rev-vdW-DF2's tests of this slab with Cl, CO and an adatom, a finer k-mesh than the energies' moved an energy of adsorption by up to 0.02 eV (0.9%), a wider cell (where the site was the same) by 0.010 eV (0.5%), and more held layers by 0.007 eV (0.4%), where the percentages are of those energies' mean size.", "method": "Plane-wave PAW DFT in our DFT code. rev-vdW-DF2 made the structures and vibrations, from starts that learned potentials proposed, and r²SCAN+rVV10, optB88-vdW and RPBE are single points on those structures. optB88-vdW is close kin to rev-vdW-DF2, so their agreement shows little. RPBE has no dispersion, so it binds large fragments too weakly, to the slab and to each other. A star marks what is adsorbed. Energies are electronic, with no zero-point energy unless they say so. PET-MAD ran with D3 dispersion. The slab is Mo66, with its lowest 30 atoms held, in a cell of 1.11 nm² by 25 Å, with a dipole correction. Its k-mesh is 2×2 shifted for structures and 3×3 for energies, which are extrapolated from a Gaussian smearing of 0.2 eV. Each energy had a search for lower electronic states. rev-vdW-DF2's also tested for a magnet, and the other methods have spin only where it found one. In a bond or a structure the slab's atoms are marked (s) and the layer's (l), and z is from the slab's highest atom under the layer alone. Atoms count as bonded within 1.22 times the sum of their covalent radii plus 0.1 Å, and hollows of different stacking aren't told apart. Wavenumbers are with the slab held still, so by the reduced mass the stretch of a bond to one of its atoms is too low, by up to about half where that atom is much the lighter. The layer is held still too, so the stretch of a heavy atom's bond to one of its light atoms can be several times too low. The layer's copies are spectators, and whatever the equation names is added to them. Every structure has that same count, which stay whole on the slab but are arranged anew, and its energy is taken against the layer alone, as its own search arranged it, which needn't be the lowest way. What is added can squeeze the spectators into the rest of a small cell, which can cost more than on a wide face at this coverage. Only a metal atom that is added, bare or in a complex, may bond to spectators, and not if one of its ligands is their like. Any other bond to one counts as another species, and so as another step. Whether such a layer would form, or last at a process's temperature, isn't tested here. Each reactant and product is at its lowest found, in a cell of its own with the whole layer.", "the_layer_alone_in_rev-vdW-DF2": {"copies_by_their_bonds": {"C to 1 Mo; C to 2 Mo; C to 3 Mo; H to 1 Mo (×2)": 3}}, "search": "The learned potential PET-MAD began 18 scans and 40 guesses with the bonds half made, tried tops in 112 further arrangements of the spectators, and refined the lowest. DFT tried 3 of its lowest paths, and a lower one may exist. Moves between sites, of the spectators too, are taken to be faster than the step.", "known_errors": ["Against 15 barriers of small molecules on Ru, Rh, Ir and NiAl, derived from measurements (three are those of functionals that match molecular beams, one of them RPBE), the mean absolute error was 0.41 eV (46% of the mean size) in rev-vdW-DF2, 0.50 (55%) in r²SCAN+rVV10, 0.35 (39%) in optB88-vdW and 0.16 (18%) in RPBE. On average rev-vdW-DF2 put the 7 from the gas 0.56 eV (77%) too low, the 5 splittings on the surface 0.29 eV (31%) too low and the 3 recombinations 0.28 eV (22%) too high. In rev-vdW-DF2, 29 differences between them of over 0.2 eV (0.87 on average) were 58% off, and 86% had the right sign. So rev-vdW-DF2 missed our pass mark (0.2 eV and 25%, with differences under 50% off and 85% right in sign). RPBE met it. Trends between faces are barely tested. No measured case had a halogen, a precursor or a large ligand, or was on Mo or a silicide.", "That check is of clean faces. Among spectators only two values were checked, water's binding among O on Ru and CO's barrier to burning among O on Rh (with 0.44 of a layer, against the measured 0.5), and the mean absolute error was 0.18 eV (20% of the mean size) in rev-vdW-DF2, 0.33 (37%) in r²SCAN+rVV10, 0.18 (21%) in optB88-vdW and 0.27 (30%) in RPBE. These are too few for a pass.", "A lower arrangement may exist. A fragment that is no step's reactant has seldom had such a start.", "Of 161 random states and tops on covered faces, a search twice as long from another seed found one lower by over 0.1 eV for 29 (18%), by 1.12 eV at most, and only a higher one for 25. It found one for 1 of the 2 that had none.", "In 14 random cases with no spin in the narrower cells, VASP's r²SCAN+rVV10 gave the saddles' heights over their two ends within 0.008 eV of this program's on average (1.0% of their mean size), and 0.04 eV at worst."], "outcome": "The top is a saddle that was converged on DFT's forces, with a negative curvature along its mode. DFT relaxations from its two sides gave the structures before and after it. Those could stop at 0.05 eV/Å, so either may be a shelf and no true minimum.", "top_above_the_reactants_eV": {"covered": {"rev-vdW-DF2": 0.69, "r²SCAN+rVV10": 0.77, "optB88-vdW": 0.84, "RPBE": 1.02, "range": "0.33 eV, 40% of their mean size (0.15 eV without RPBE)"}, "clean": {"rev-vdW-DF2": 0.67, "r²SCAN+rVV10": 0.69, "optB88-vdW": 0.75, "RPBE": 0.83}}, "top_above_the_free_molecule_eV": {"covered": {"rev-vdW-DF2": -0.05, "r²SCAN+rVV10": -0.11, "optB88-vdW": 0.07, "RPBE": 1.13, "range": "1.24 eV, 365% of their mean size (0.18 eV without RPBE)", "signs": "differ"}, "clean": {"rev-vdW-DF2": -0.37, "r²SCAN+rVV10": -0.5, "optB88-vdW": -0.3, "RPBE": 0.38}}, "top_above_the_products_eV": {"covered": {"rev-vdW-DF2": 1.25, "r²SCAN+rVV10": 1.37, "optB88-vdW": 1.29, "RPBE": 1.28, "range": "0.12 eV, 9% of their mean size (0.12 eV without RPBE)"}, "clean": {"rev-vdW-DF2": 1.27, "r²SCAN+rVV10": 1.43, "optB88-vdW": 1.32, "RPBE": 1.37}}, "reaction_energy_eV": {"covered": {"rev-vdW-DF2": -0.56, "r²SCAN+rVV10": -0.6, "optB88-vdW": -0.45, "RPBE": -0.26, "range": "0.34 eV, 73% of their mean size (0.15 eV without RPBE)", "signs": "agree"}, "clean": {"rev-vdW-DF2": -0.6, "r²SCAN+rVV10": -0.74, "optB88-vdW": -0.57, "RPBE": -0.54}}, "rise_of_the_top_from_the_clean_face_eV": {"rev-vdW-DF2": 0.32, "r²SCAN+rVV10": 0.4, "optB88-vdW": 0.37, "RPBE": 0.75, "range": "0.43 eV, 93% of their mean size (0.08 eV without RPBE)", "signs": "agree"}, "rates": {"about": "By transition-state theory, at kT/h over the highest in free energy of the top and the two sides, with no tunnelling, diffusion or count of equivalent paths. Where two fragments meet, a constant is per site, and is to be multiplied by both coverages. The adsorbate's atoms vibrate harmonically on a rigid slab, with imaginary modes and those under 50 cm⁻¹ raised to that, which understates the entropy of what is loosely bound. They leave out the layer's own vibrations and the entropy of its arrangements.", "°C": [200, 300, 400], "forward": {"rev-vdW-DF2_zero_point_change_to_the_top_eV": -0.16, "rev-vdW-DF2_prefactor_over_the_top_at_300_°C_per_s": "3.1e+12", "log10_rate_constant_per_s": {"rev-vdW-DF2": [6.9, 7.9, 8.6], "r²SCAN+rVV10": [6.0, 7.2, 8.0], "optB88-vdW": [5.2, 6.5, 7.4], "RPBE": [3.3, 5.0, 6.1], "range": [3.6, 2.9, 2.5], "range_without_RPBE": [1.7, 1.4, 1.2]}}, "backward": {"rev-vdW-DF2_zero_point_change_to_the_top_eV": -0.01, "rev-vdW-DF2_prefactor_over_the_top_at_300_°C_per_s": "3.6e+12", "log10_rate_constant_per_s": {"rev-vdW-DF2": [-0.6, 1.7, 3.3], "r²SCAN+rVV10": [-2.0, 0.6, 2.4], "optB88-vdW": [-1.1, 1.3, 2.9], "RPBE": [-1.0, 1.4, 3.1], "range": [1.4, 1.1, 0.9], "range_without_RPBE": [1.4, 1.1, 0.9]}}, "from_the_gas": {"about": "Of an ideal gas that is trapped at every collision, and then either leaves or takes this step, on 15 sites a nm². It assumes a free way to where the path begins, which may be a ready hole in the layer, so the real chance may be orders of magnitude lower.", "collisions_per_site_and_s_at_10_Pa": [14000.0, 13000.0, 12000.0], "log10_chance_per_collision_if_the_way_in_is_free": {"rev-vdW-DF2": [-2.6, -2.9, -3.0], "r²SCAN+rVV10": [-2.0, -2.3, -2.5], "optB88-vdW": [-3.9, -3.9, -3.9], "RPBE": [-15.2, -13.2, -11.8], "range": [13.2, 10.9, 9.3], "range_without_RPBE": [1.9, 1.6, 1.4]}}}, "in_rev-vdW-DF2": {"apart": {"CH3OH*": "O to 2 Mo", "CH2OH*": "C to 2 Mo; O to 1 Mo", "H*": "H to 3 Mo"}, "along_the_path": {"before": {"eV_against_the_top_on_the_structures_mesh": -0.51, "parting_C1–H2_Å": 1.11, "bonded": "O to 1 Mo"}, "top": {"eV_against_the_top_on_the_structures_mesh": 0.0, "parting_C1–H2_Å": 1.45, "bonded": "C to 1 Mo; H to 1 Mo; O to 1 Mo"}, "after": {"eV_against_the_top_on_the_structures_mesh": -0.91, "parting_C1–H2_Å": 3.05, "bonded": "C to 1 Mo; H to 3 Mo; O to 1 Mo"}}, "at_the_top": {"bonds_to_the_slab_Å": {"C1–Mo(s)": [2.31], "H2–Mo(s)": [1.85], "O5–Mo(s)": [2.29]}, "own_bonds_Å": {"C1–H3": 1.1, "C1–H4": 1.11, "C1–O5": 1.46, "O5–H6": 1.0}, "bader_charge_e": -0.38, "bader_charges_e": {"C1": 0.18, "H2": -0.08, "H3": 0.04, "H4": 0.03, "O5": -1.08, "H6": 0.53}, "work_function_eV": {"the_layer_alone": 3.6, "with_it": 3.48}, "wavenumbers_cm-1": "997i 100 144 228 276 393 559 733 807 871 1038 1148 1280 1367 1547 2856 2978 3165", "to_the_nearest_spectators_Å": ["H6–H(l) 2.16", "H3–H(l) 2.28", "H4–H(l) 2.50"], "structure_Å": "C1 0.00 0.00 1.84; H2 0.14 0.63 0.54; H3 0.28 0.89 2.42; H4 -0.82 -0.52 2.39; O5 1.11 -0.94 1.80; H6 1.86 -0.48 1.33; Mo(s) -1.30 -0.39 -0.03; Mo(s) 0.82 -2.28 -0.04; H(l) 3.86 0.32 1.19; H(l) 1.06 2.73 1.32; H(l) -1.66 -2.85 2.05"}}, "notes": ["In RPBE the reactant lies above the free molecule at this structure, so barriers and rates from that state mean little there."], "doubts": ["The barrier to getting through the layer from the gas has no estimate here, and may be what limits this step."], "run_times": ["a search for a fragment's layers with the learned potential PET-MAD (162 atoms): 6,556 s on 16 vCPUs (AMD EPYC).", "anneals by molecular dynamics, and relaxations with a learned potential, and not DFT (90 atoms): 117 s on one shared H100.", "relaxations with a learned potential, and not DFT (90 atoms): 1 s on one shared H100.", "rev-vdW-DF2 relaxation of a slab in our DFT code, 5 runs (90 atoms): 151 to 466 s each on 16 vCPUs (Intel Xeon).", "rev-vdW-DF2 single point on a slab in our DFT code, with a search for lower electronic states, 4 runs (90 to 96 atoms): 73 to 850 s each on 16 vCPUs (AMD EPYC, Intel Xeon).", "a search for a fragment's poses with the learned potential PET-MAD (72 atoms): 202 s on 16 vCPUs (Intel Xeon).", "a search for a step's saddles with the learned potential PET-MAD, 2 runs (72 to 96 atoms): 658 to 1,863 s each on 16 vCPUs (AMD EPYC, Intel Xeon).", "a search for a fragment's poses among spectators with the learned potential PET-MAD (96 atoms): 334 s on 16 vCPUs (Intel Xeon).", "rev-vdW-DF2 search for a saddle and its ends in our DFT code, with the learned potential PET-MAD choosing the steps (96 atoms): 941 s on 16 vCPUs (AMD EPYC).", "r²SCAN+rVV10 single point on a slab in our DFT code, with a search for lower electronic states, 2 runs (90 to 96 atoms): 221 to 366 s each on 16 vCPUs (Intel Xeon).", "optB88-vdW single point on a slab in our DFT code, with a search for lower electronic states, 2 runs (90 to 96 atoms): 55 to 61 s each on 16 vCPUs (AMD EPYC).", "RPBE single point on a slab in our DFT code, with a search for lower electronic states, 2 runs (90 to 96 atoms): 47 to 190 s each on 16 vCPUs (AMD EPYC, Intel Xeon).", "rev-vdW-DF2 force constants of an adsorbate by finite differences in our DFT code (96 atoms): 1,866 s on 16 vCPUs (Intel Xeon)."]}